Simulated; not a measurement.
{"formula": "TlFe(SeO4)2", "space_group": "R-3", "property": "band gap", "method": {"name": "HSE06, without phonons or spin–orbit coupling, but for the values that name the coupling", "program": "dft", "known_error": "In our tests on 44 magnetic insulators of 3d metals, HSE06 missed the measured gap, mostly an edge of absorption, by 0.7 eV on average, and was usually too wide."}, "notes": ["Whether the gap is direct is judged in the zone of the magnetic cell, which is twice as large as the crystal's primitive cell and folds its bands.", "Excitations within a partly filled d shell can absorb light far below this gap.", "That is with the moments along c, and is only an estimate, since a magnet's band edges may be other states in the two methods.", "The remaining notes are on the crystal's structure and ground state.", "r²SCAN+U can choose the wrong magnetic order, or give one to a crystal that really has none."], "caution": "The crystal's structure or ground state is in some doubt; see the notes after the results.", "structure": {"cell": {"a": 4.992, "c": 25.297}, "sites": [["Tl", "3a", 0, 0, 0], ["Fe", "3b", 0, 0, 0.5], ["Se", "6c", 0, 0, 0.235], ["O", "6c", 0, 0, 0.2991], ["O", "18f", 0.007, 0.3678, 0.8803]], "relaxed_in": "r²SCAN+U (U = 2.5 eV on Fe)", "starting_structure": "a calculated one from the Alexandria database"}, "values": {"band_gap_eV": 3.26, "gap_type": "indirect, but nearly direct", "least_direct_gap_eV": 3.28, "band_gap_with_spin_orbit_eV": 3.24, "sizes_of_the_largest_moments_within_atomic_spheres_μB": {"Fe": 4.1}}, "ground_state": {"method": "r²SCAN+U", "program": "dft", "energy_above_hull_meV_per_atom": 0, "band_gap_eV": 2.47, "band_gap_with_spin_orbit_eV": 2.46, "magnetic_order": "antiferromagnetic", "kind_of_order_is_decided_in_this_method": false}, "notes_on_the_results": {"notes": ["The gap with spin–orbit coupling is HSE06's, less the 0.02 eV that the coupling takes from the gap in r²SCAN+U on this structure.", "The remaining notes are on the crystal's structure and ground state.", "The magnetic order is undecided, since the lowest states are too close to rank with confidence.", "The gap depends on the order: in r²SCAN+U and on the same k-points, another state, with a net moment of 5.0 μB per formula unit, has a gap that is 0.09 eV narrower."]}, "run_times": {"this_property": ["HSE06 single point with band energies (24 atoms, 30 k-points, bands at 9 k-points, spin-polarised): 4.9 min on 16 vCPUs (Intel Xeon)."]}}